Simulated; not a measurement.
{"formula": "Mn2NbV3O12", "space_group": "P1", "property": "refractive index and optical absorption", "method": {"name": "r²SCAN+U by independent particles, moved to HSE06's gap, without excitons, local fields, phonons or spin–orbit coupling", "program": "dft", "known_error": "We have no test on magnets, and in our tests on 54 other crystals with direct gaps over 1.2 eV, it missed the refractive index measured below the gap by 3% on average."}, "notes": ["In a magnet one shift for all transitions is crude, and those within an ion's own shell, which colour many such crystals, are missing.", "The onsets share the error of HSE06's gap. In our tests on 44 magnetic insulators of 3d metals, HSE06 missed the measured gap, mostly an edge of absorption, by 0.7 eV on average, and was usually too wide.", "The remaining notes are on the crystal's structure and ground state.", "In our tests on oxides of divalent Mn or Ni, the gap in r²SCAN with a U was mostly too narrow, by up to 1.8 eV.", "r²SCAN+U can choose the wrong magnetic order, or give one to a crystal that really has none."], "caution": "The crystal's structure or ground state is in some doubt; see the notes after the results.", "values": {"refractive_index_at_long_wavelengths": 2.37, "electronic_permittivity": 5.6, "refractive_index_at_589_nm": 2.54, "refractive_index_at_589_nm_by_polarisation": {"at 41° from b": 2.41, "at 41° from c": 2.45, "at 27° from a": 2.76}, "birefringence_at_long_wavelengths": 0.263, "birefringence_at_589_nm": 0.35, "abbe_number": null, "onset_of_direct_absorption_at_1_per_μm_eV": 2.54, "onset_above_band_gap_eV": 0.1, "onset_of_direct_absorption_at_10_per_μm_eV": 3.04, "direct_absorption_at_589_nm_per_μm": 0, "efficiency_of_an_ideal_solar_cell_0.5_μm_thick_by_direct_absorption_percent": 11.7}, "structure": {"cell": {"a": 5.062, "b": 6.753, "c": 7.149, "alpha": 89.98, "beta": 110.82, "gamma": 111.92}, "sites": [["Mn", "1a", 0, 0, 0], ["Mn", "1a", 0.478, 0.9922, 0.494], ["Nb", "1a", 0.3577, 0.635, 0.0869], ["V", "1a", 0.1154, 0.3422, 0.4047], ["V", "1a", 0.6213, 0.3487, 0.8993], ["V", "1a", 0.8451, 0.6408, 0.5909], ["O", "1a", -0.0044, 0.5501, 0.8338], ["O", "1a", 0.1145, 0.1073, 0.3291], ["O", "1a", 0.1399, 0.7048, 0.5139], ["O", "1a", 0.3275, 0.2916, 0.9815], ["O", "1a", 0.3639, 0.8916, 0.1728], ["O", "1a", 0.4509, 0.4243, 0.65], ["O", "1a", 0.5106, 0.5519, 0.3519], ["O", "1a", 0.6108, 0.1113, 0.8222], ["O", "1a", 0.679, 0.7061, 0.0052], ["O", "1a", 0.821, 0.2776, 0.48], ["O", "1a", 0.8487, 0.8762, 0.6673], ["O", "1a", 0.9578, 0.4183, 0.1484]], "relaxed_in": "r²SCAN+U (U = 1.7 eV on Mn and 1 eV on V)", "starting_structure": "a calculated one from the Open Quantum Materials Database"}, "ground_state": {"method": "r²SCAN+U", "program": "dft", "energy_above_hull_meV_per_atom": 18, "magnetic_order": "antiferromagnetic", "kind_of_order_is_decided_in_this_method": false}, "notes_on_the_results": {"notes": ["Every transition is moved up by 0.94 eV, which makes the least direct gap 2.47 eV, as in HSE06. The band gap in HSE06 is 2.44 eV, and without phonons nothing is absorbed between the two.", "The transition across r²SCAN+U's least direct gap is weak: its Kane energy 2|p|²/m is 0.01 eV, as a mean over polarisations. The first transition at that point whose mean Kane energy is 1 eV or more lies 2.76 eV higher.", "Some polarisation reaches 1 per μm at 2.47 eV, and at 2.59 eV all of them do, a spread of 0.11 eV. The first polarisation lies at 30° from a and the last at 54° from b, 87° apart.", "Up to 9 eV, the mean ε₂, smoothed, has peaks of 4.5 at 3.5 eV, 6.4 at 5.1 eV and 5.7 at 7.0 eV.", "The mean index rises by 0.3145 from 656 to 486 nm, for an Abbe number of 4.9, which doesn't count, since the crystal absorbs at or near those wavelengths.", "Sunlight (AM1.5G) offers 7.0 mA/cm² above the band gap of 2.44 eV, of which a film 500 nm thick on a mirror, with no reflection at its front, absorbs 6.0. With only the radiative loss of a perfect absorber with that gap, a film's efficiency would be 11.7%.", "The remaining notes are on the crystal's structure and ground state.", "The magnetic order is undecided, since the lowest states are too close to rank with confidence.", "The gap depends on the order: in r²SCAN+U and on the same k-points, another state, with a net moment of 10.0 μB per formula unit, has a gap that is 0.27 eV narrower."]}, "run_times": {"this_property": ["HSE06 single point with band energies (36 atoms, 24 k-points, bands at 10 k-points, spin-polarised): 8.7 min on 16 vCPUs (AMD EPYC).", "r²SCAN+U single point with independent-particle optics, 2 runs (36 atoms, 120 k-points, spin-polarised): 4.7 min (1 k-point for the optics, 109 empty bands) and 53 min (156 empty bands) on 16 vCPUs (AMD EPYC).", "Together these used 18 vCPU-hours."]}}